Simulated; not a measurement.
{"series": "Ni on Sc's site in different crystals", "what_changes": "the host, in order of its band gap", "about": "These values are gathered from the members' own records, and the series may have further members that aren't given here. A pair of members is compared in the methods that have both. The methods disagree on it if two put it in opposite orders, each by more than any stated margin, and it's otherwise too close to tell if one is within that margin. Signs are counted likewise. A percentage is null where the mean size is within the margin. Agreement between methods doesn't show that they're right.", "quantities": [{"quantity": "the donor level, at which it stops being positive, in eV below the conduction-band bottom", "methods_and_checks": ["Each member is one guest atom in a supercell at one k-point, corrected for the cell's size, and usually by a larger cell in r²SCAN, which in narrow gaps has four. With VASP its structures were searched for in PBEsol and relaxed in r²SCAN, with rVV10 where that is named. The hybrids HSE06 and DD-RSH-CAM, in our DFT code, start mainly from those and from each other's, and r²SCAN's levels are set against HSE06's band edges, so the three aren't independent. Spin–orbit coupling is left out. Where an element has several sites, members may be on different ones. A value that isn't settled is left out, and the members' own records have further doubts. On 104 measured levels r²SCAN was 14% of the gap off on average, which passed our mark. It missed on 3d metals on a site and in Ge. On 105 measured levels HSE06 was 13% of the gap off on average, which passed our mark. It missed on 3d metals on a site, on interstitials and in Ge. On 98 measured levels DD-RSH-CAM was 16% of the gap off on average, which passed our mark. It missed on 3d metals on a site, on interstitials, in Ge, on single acceptors, on interstitial hydrogen and on 3d metals. The tests of the method as it's run here weren't blind: the calculation, and our rules for which values count, were refined after results on those cases had been seen, though nothing was fitted to them. In earlier blind tests against measurement, all three passed our mark on hydrogen and missed it on single donors, and r²SCAN passed it on 3d metals and missed it on single acceptors. A level in the gap is never negative, so the tally of signs says nothing here."], "members": [{"member": "Sc2O3 (Ia-3)", "note": "It is (+2/0) in DD-RSH-CAM.", "r²SCAN": 3.98, "HSE06": 4.48, "DD-RSH-CAM": 6.1}, {"member": "ScAl7N8 (Cm)", "r²SCAN": 4.37, "HSE06": 4.88, "DD-RSH-CAM": 5.32}], "agreement": {"margin": 0.05, "all methods": {"on_each_member's_sign": {"agree": 2, "disagree": 0}, "on_each_pair's_order": {"agree": 0, "disagree": 1}}, "HSE06 against r²SCAN": {"on_each_member's_sign": {"agree": 2, "disagree": 0}, "on_each_pair's_order": {"agree": 1, "disagree": 0}, "mean_difference": 0.505, "mean_absolute_difference_as_percent_of_the_mean_size": 12.1, "mean_absolute_difference_in_changes_between_members_as_percent_of_their_mean_size": 2.6}, "DD-RSH-CAM against r²SCAN": {"on_each_member's_sign": {"agree": 2, "disagree": 0}, "on_each_pair's_order": {"agree": 0, "disagree": 1}, "mean_difference": 1.53, "mean_absolute_difference_as_percent_of_the_mean_size": 36.8, "mean_absolute_difference_in_changes_between_members_as_percent_of_their_mean_size": 300.0}}}, {"quantity": "the acceptor level, at which it turns negative, in eV above the valence-band top", "methods_and_checks": ["Each member is one guest atom in a supercell at one k-point, corrected for the cell's size, and usually by a larger cell in r²SCAN, which in narrow gaps has four. With VASP its structures were searched for in PBEsol and relaxed in r²SCAN, with rVV10 where that is named. The hybrids HSE06 and DD-RSH-CAM, in our DFT code, start mainly from those and from each other's, and r²SCAN's levels are set against HSE06's band edges, so the three aren't independent. Spin–orbit coupling is left out. Where an element has several sites, members may be on different ones. A value that isn't settled is left out, and the members' own records have further doubts. On 104 measured levels r²SCAN was 14% of the gap off on average, which passed our mark. It missed on 3d metals on a site and in Ge. On 105 measured levels HSE06 was 13% of the gap off on average, which passed our mark. It missed on 3d metals on a site, on interstitials and in Ge. On 98 measured levels DD-RSH-CAM was 16% of the gap off on average, which passed our mark. It missed on 3d metals on a site, on interstitials, in Ge, on single acceptors, on interstitial hydrogen and on 3d metals. The tests of the method as it's run here weren't blind: the calculation, and our rules for which values count, were refined after results on those cases had been seen, though nothing was fitted to them. In earlier blind tests against measurement, all three passed our mark on hydrogen and missed it on single donors, and r²SCAN passed it on 3d metals and missed it on single acceptors. A level in the gap is never negative, so the tally of signs says nothing here."], "members": [{"member": "Sc2O3 (Ia-3)", "r²SCAN": 1.96, "HSE06": 1.51, "DD-RSH-CAM": 2.02}, {"member": "ScAl7N8 (Cm)", "r²SCAN": 2.89, "HSE06": 2.46, "DD-RSH-CAM": 2.55}], "agreement": {"margin": 0.05, "all methods": {"on_each_member's_sign": {"agree": 2, "disagree": 0}, "on_each_pair's_order": {"agree": 1, "disagree": 0}}, "HSE06 against r²SCAN": {"on_each_member's_sign": {"agree": 2, "disagree": 0}, "on_each_pair's_order": {"agree": 1, "disagree": 0}, "mean_difference": -0.44, "mean_absolute_difference_as_percent_of_the_mean_size": 18.1, "mean_absolute_difference_in_changes_between_members_as_percent_of_their_mean_size": 2.2}, "DD-RSH-CAM against r²SCAN": {"on_each_member's_sign": {"agree": 2, "disagree": 0}, "on_each_pair's_order": {"agree": 1, "disagree": 0}, "mean_difference": -0.14, "mean_absolute_difference_as_percent_of_the_mean_size": 8.2, "mean_absolute_difference_in_changes_between_members_as_percent_of_their_mean_size": 43.0}}}, {"quantity": "formation energy from the elements at 0 K, with the Fermi level in mid-gap, in eV", "methods_and_checks": ["The guest comes from its element at 0 K, and any atom that it replaces returns to its own, so no compound limits their chemical potentials. The Fermi level is in the middle of HSE06's gap, and each method has its own lowest charge there. The elements have r²SCAN's structures and magnetic orders in each method, but for weak moments and moves worth under 0.05 eV, and any change that r²SCAN found in a larger supercell is added in each. Unless it's noted otherwise, the r²SCAN and rev-vdW-DF2 values are VASP's, shifted by our DFT code's difference from it on single points in r²SCAN. The HSE06 value comes from the same code and supercells as its levels, with no dispersion forces. The rev-vdW-DF2 value comes from single points in VASP on r²SCAN's structures and spins, at each charge within 0.5 eV of the lowest in r²SCAN. HSE06's and rev-vdW-DF2's formation energies haven't been checked against measurements."], "members": [{"member": "Sc2O3 (Ia-3)", "note": "HSE06's value rests on elemental Ni and Sc, and a hybrid is poorly suited to a magnetic metal.", "r²SCAN": 6.94, "HSE06": 6.27, "rev-vdW-DF2": 7.42}, {"member": "ScAl7N8 (Cm)", "note": "The charge in mid-gap is 0 in r²SCAN, −1 in HSE06, 0 in rev-vdW-DF2. HSE06's value rests on elemental Ni and Sc, and a hybrid is poorly suited to a magnetic metal.", "r²SCAN": 4.67, "HSE06": 4.17, "rev-vdW-DF2": 4.95}], "agreement": {"margin": 0.1, "all methods": {"on_each_member's_sign": {"agree": 2, "disagree": 0}, "on_each_pair's_order": {"agree": 1, "disagree": 0}}, "HSE06 against r²SCAN": {"on_each_member's_sign": {"agree": 2, "disagree": 0}, "on_each_pair's_order": {"agree": 1, "disagree": 0}, "mean_difference": -0.585, "mean_absolute_difference_as_percent_of_the_mean_size": 10.1, "mean_absolute_difference_in_changes_between_members_as_percent_of_their_mean_size": 7.5}, "rev-vdW-DF2 against r²SCAN": {"on_each_member's_sign": {"agree": 2, "disagree": 0}, "on_each_pair's_order": {"agree": 1, "disagree": 0}, "mean_difference": 0.38, "mean_absolute_difference_as_percent_of_the_mean_size": 6.5, "mean_absolute_difference_in_changes_between_members_as_percent_of_their_mean_size": 8.8}}}]}